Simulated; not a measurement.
{"formula": "WMo2Te6", "space_group": "P3m1", "property": "relaxed structure and formation energy", "method": {"name": "r²SCAN+rVV10", "program": "our DFT code", "known_error": "On layered crystals in our tests, it missed measured formation enthalpies by 0.08 eV per atom and volumes by 1.9% on average. Its competing phases and elements may have used any of our builds. Put on one zero, their energies agreed within 0.13 meV per atom in nine of ten, but about one magnetic run in fifty ended in another state."}, "notes": ["A learned potential took the relaxation's first steps, and DFT finished it. No distortion of lower symmetry was looked for, except any that an order of spins or orbitals brings, so the crystal may be unstable against one.", "The values with spin–orbit coupling rest on a further run, with no atom moved. All the others leave it out. In our tests on six compounds, our DFT code and VASP differed by 0.01 eV per atom on average in the coupling's effect on the formation energy.", "The hull is built from a list of measured and predicted phases of these elements, in the same method. Most of those were relaxed by a learned potential and then loosely by DFT, which in a few left the potential's cell as it was.", "In our tests the cohesive energies of 22 transition metals missed by 0.4 eV per atom on average, and a compound carries its elements' errors in proportion.", "A label such as Mo1 counts that element's sites, in the structure's order.", "The formation energy is relative to bcc W, bcc Mo and trigonal Te.", "Without spin–orbit coupling, a narrow gap in r²SCAN+rVV10 of a compound of Sb, Te, Hg or Tl can be too wide as well as too narrow.", "With spin–orbit coupling a gap in r²SCAN+rVV10 is usually too narrow, so it needn't be nearer the real one than the gap without."], "caution": "Some of these results are doubtful; see the notes after them.", "structure": {"cell": {"a": 3.54, "c": 22.029}, "sites": [["W", "1a", 0, 0, 0], ["Mo", "1a", 0, 0, 0.3557], ["Mo", "1b", "1/3", "2/3", 0.6777], ["Te", "1a", 0, 0, 0.5962], ["Te", "1a", 0, 0, 0.7592], ["Te", "1b", "1/3", "2/3", 0.0816], ["Te", "1b", "1/3", "2/3", 0.2743], ["Te", "1b", "1/3", "2/3", 0.4372], ["Te", "1b", "1/3", "2/3", 0.9183]], "relaxed_in": "r²SCAN+rVV10", "before_relaxation": {"source": "a calculated one from the Alexandria database", "space_group": "P3m1", "cell": {"a": 3.555, "c": 23.209}, "sites": [["W", "1a", 0, 0, 0], ["Mo", "1a", 0, 0, 0.3579], ["Mo", "1b", "1/3", "2/3", 0.6793], ["Te", "1a", 0, 0, 0.6012], ["Te", "1a", 0, 0, 0.7572], ["Te", "1b", "1/3", "2/3", 0.0783], ["Te", "1b", "1/3", "2/3", 0.2799], ["Te", "1b", "1/3", "2/3", 0.436], ["Te", "1b", "1/3", "2/3", 0.9216]]}}, "values": {"formation_energy_eV_per_atom": -0.221, "energy_above_hull_meV_per_atom": 22, "cohesive_energy_eV_per_atom": 4.16, "band_gap_eV": 0.93, "gap_is_direct": false, "least_direct_gap_eV": 1.0, "density_g_per_cm3": 7.93, "volume_Å3_per_atom": 26.56, "magnetic_order": "none", "formation_energy_with_spin_orbit_eV_per_atom": -0.205, "band_gap_with_spin_orbit_eV": 0.67, "least_direct_gap_with_spin_orbit_eV": 0.73, "dimensions_of_bonding": 2, "is_polar": true, "nearest_neighbours_Å": {"Mo–Te": 2.72, "W–Te": 2.72}, "neighbours": {"W": "6 Te at 2.72 Å and 6 W at 3.54 Å [WTe₆ trigonal prism]", "Mo1 and Mo2": "6 Te at 2.72 Å [MoTe₆ trigonal prism]", "Te1, Te2, Te4 and Te5": "3 Mo at 2.72 Å", "Te3 and Te6": "3 W at 2.72 Å"}, "shortest_distances_of_other_pairs_Å": {"Mo–Mo": 3.54}, "lowest_mixture_of_other_formulas": [{"formula": "MoTe2", "space_group": "P6_3/mmc", "share_of_atoms": 0.667, "formation_energy_eV_per_atom": -0.306, "structure_is_from": "the Materials Project"}, {"formula": "WTe2", "space_group": "Pmn2_1", "share_of_atoms": 0.333, "formation_energy_eV_per_atom": -0.115, "structure_is_from": "the Materials Project"}], "energy_above_that_mixture_meV_per_atom": 22}, "notes_on_the_results": {"notes": ["In a separate calculation of its elastic constants at 0 K, a strain lowered the structure's energy, so it came out mechanically unstable. These values are for it undistorted.", "Through its 6 Te, W shares edges with 6 W. Through its 6 Te, each Mo shares edges with 6 Mo.", "The strongest bonds, judged by their lengths, form layers, and the shortest contact between those is Te–Te at 4.05 Å.", "Another structure of this formula, one from the Materials Project in space group P3m1 too but with its atoms arranged differently, lies 17 meV per atom above the crystal.", "No moments survive from a start with parallel spins.", "The band gap is indirect, from H to a point near k = (0.2, 0.2, 0). The least direct gap lies at H. Here k is in the reciprocal axes of the conventional cell."]}, "run_times": {"relaxation_and_ground_state": ["The learned potential PET-MAD, first guess at the structure, which DFT may not use (9 atoms): 17 s on 4 vCPUs (AMD EPYC).", "Our DFT code, r²SCAN+rVV10 single point, 2 runs (9 atoms): 15 s (98 k-points) and 18 s (49 k-points, spin-polarised) on 4 vCPUs (AMD EPYC).", "Our DFT code, r²SCAN+rVV10 relaxation (9 atoms, 49 k-points, 6 steps): 21 s on 4 vCPUs (AMD EPYC).", "Our DFT code, r²SCAN+rVV10 relaxation (9 atoms, 225 k-points, 2 steps): 8 s on 16 vCPUs (AMD EPYC).", "Our DFT code, r²SCAN+rVV10 single point with band energies (9 atoms, 144 k-points, bands at 61 k-points): 10 s on 16 vCPUs (AMD EPYC).", "Our DFT code, r²SCAN+rVV10 single point with band energies (9 atoms, 144 k-points, bands at 11 k-points): 17 s on 4 vCPUs (AMD EPYC).", "Our DFT code, r²SCAN+rVV10+SOC single point with band energies, 2 runs (9 atoms, 98 k-points): 17 s (bands at 11 k-points) and 27 s (with a search for the band edges over many further k-points) on 16 vCPUs (AMD EPYC).", "Together these used 22 vCPU-minutes."]}}